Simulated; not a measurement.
{"material": "amorphous SiO₂/largely crystalline HfO₂ with an oxide layer of 50% Lu and 50% Nb", "family": "dipole layers between amorphous silica and largely crystalline hafnia", "design": {"dopant": "Nb", "codopant": "Lu", "share": 50}, "added_cations_1e14_per_cm2": {"Lu": 3.63, "Nb": 3.63}, "method": "Learned potentials made this structure. NEP89 quenched the two films, and PET-MAD relaxed them, and then, with every mass set to 25 u, melted the middle of the stack at 5000 K, held it at 3200 K for 4.5 ps, cooled it to 1400 K in 9 ps and then to 100 K, and relaxed it. r²SCAN at 500 eV (PAW, Γ point, dipole correction) then relaxed it for up to 12 steps, towards 0.12 eV/Å. Atoms tagged 0 stayed where the potentials put them, and those tagged 2 moved as one body. The undoped stacks' and crystalline oxides' values were calculated beforehand in the DFT code, with the same PAW files. A threshold shift is the vacuum step of a blank, which is the same stack with a layer of HfO₂, less this stack's.", "check_against_measurements": "This method missed its check: for six elements, differences between mean shifts were 0.32 V off, where 0.25 was allowed and predicting no change gives 0.44. That supports a large change's direction, and not its size. The other quantities are unchecked. No measured shift was compared for Lu. No measured shift was compared for Nb.", "limits": "There is no silicon channel, gate metal or fixed charge, and the layer was put at the interface by hand. The potentials have no explicit long-range electrostatics. PET-MAD's energies favour large dipoles more than r²SCAN's do, so it probably exaggerates differences between layers. The slab's free faces can set its gap. The melt's height is fixed by an assumed volume for each oxide, which the added thickness mostly repeats.", "note": "This is one small glass. Its step scatters from glass to glass by 0.6 to 1.2 V, depending on the layer, so only the mean of many is a prediction. A state's shares are as the DFT code divides it among the atoms, and another division would give other shares.", "zero_of_the_shifts": "The blank only adds HfO₂ to HfO₂, which should shift nothing, yet its vacuum step lies 0.26 ± 0.05 V from that of the stack with no layer, for an unknown cause. So the zero of these shifts is unsure by about that much, and those from the blank were mostly more negative than the measured ones.", "threshold_shift_of_all_cells_V": {"mean": 0.104, "standard_error": 0.074, "cells": 128, "mean_from_the_stack_with_no_layer": 0.369}, "r2SCAN": {"vacuum_step_hafnia_less_silica_eV": -1.758, "slab_gap_eV": 3.75, "highest_filled_state_shares": {"O": 0.95, "Si": 0.01, "Hf": 0.01, "Lu": 0.02, "Nb": 0.01}, "lowest_empty_state_shares": {"O": 0.36, "Si": 0.0, "Hf": 0.06, "Lu": 0.03, "Nb": 0.55}, "threshold_shift_V": 0.233, "largest_force_left_eV_per_angstrom": 0.095, "dopants": {"Lu": {"effective_coordination_number": 5.67, "oxygen_bond_angstrom": 2.221, "share_of_its_oxygens_on_Si": 0.13, "share_of_its_oxygens_on_Hf": 0.65}, "Nb": {"effective_coordination_number": 4.8, "oxygen_bond_angstrom": 1.934, "share_of_its_oxygens_on_Si": 0.16, "share_of_its_oxygens_on_Hf": 0.58}}, "Si_O_Si_bridges": 44, "oxygens_on_one_Si": 8, "O_O_bonds": 0}, "structure_from_the_learned_potentials": {"cell_angstrom": [10.5, 10.5, 29.0], "elements": "O Si Si O O O Si O O O O Si O Si Si O Si Si O O O Si Si O O O O O O O O O Si O O O Si Si O O O Si O O O O Si O Si O Si O O O O Si O O Si Si O O Si Si O O Si O Si O O O Hf O O Hf O O Hf O O O Hf Hf Hf O O Hf O O Hf O O Hf O O O Hf O O O O O O Hf Hf O O O O O O O O O O O Hf Hf O O O O O O Hf Hf O O Hf O O Hf Hf Hf O O O O Hf O Hf Hf Hf O Lu O O Nb Nb Lu O O Lu O O O O O O O Nb O O O Lu Nb O", "tags": "110111100111101011111011101101111001010000000011000001100111110010010000122122112221122122111222111111122111211212221221112122122211222221111221111111111111111111111111", "positions_angstrom": [[1.23, 2.372, 9.5], [1.771, 8.078, 9.205], [0.545, 3.571, 8.691], [0.165, 2.672, 11.897], [0.199, 4.729, 9.827], [8.832, 4.382, 12.545], [5.625, 3.009, 10.943], [4.433, 6.752, 5.104], [5.133, 9.379, 5.6], [8.433, 9.04, 10.345], [4.864, 5.539, 9.316], [10.203, 6.211, 10.277], [8.469, 6.036, 14.472], [8.955, 9.348, 6.74], [5.225, 9.011, 11.533], [5.259, 4.156, 5.16], [0.23, 7.858, 12.798], [8.045, 8.492, 11.853], [10.406, 8.508, 16.687], [5.489, 9.632, 10.06], [6.325, 5.075, 13.15], [8.358, 6.497, 7.994], [2.472, 9.774, 11.551], [4.37, 3.83, 11.506], [5.175, 1.752, 10.002], [4.256, 7.725, 7.541], [8.75, 6.345, 9.553], [10.446, 6.504, 11.871], [6.817, 6.023, 7.918], [3.959, 9.835, 12.192], [9.362, 8.762, 12.786], [6.664, 9.215, 12.331], [5.884, 0.485, 9.298], [9.848, 2.943, 7.716], [9.446, 10.3, 7.954], [4.807, 7.488, 11.424], [4.066, 5.213, 5.538], [0.685, 1.6, 10.833], [5.896, 3.523, 7.57], [5.955, 1.586, 5.644], [10.474, 4.151, 5.427], [6.244, 3.152, 6.024], [1.408, 8.662, 7.777], [2.59, 8.597, 5.536], [10.284, 9.016, 5.815], [8.441, 7.936, 7.314], [7.863, 5.625, 13.034], [9.973, 0.637, 10.384], [6.064, 0.06, 6.258], [7.864, 3.404, 5.838], [1.165, 8.214, 6.244], [2.559, 4.74, 5.09], [1.379, 4.453, 7.593], [7.489, 0.755, 9.361], [1.867, 0.766, 11.526], [1.242, 4.994, 6.042], [0.971, 6.608, 6.073], [2.586, 6.674, 9.209], [10.135, 3.58, 13.097], [8.85, 10.396, 9.502], [7.775, 6.882, 11.992], [6.636, 3.944, 9.986], [9.262, 3.897, 6.502], [3.867, 6.323, 8.331], [2.525, 9.228, 10.021], [5.434, 0.229, 7.758], [4.122, 8.143, 5.943], [0.355, 7.588, 9.735], [6.134, 4.733, 8.631], [9.126, 5.378, 7.144], [7.634, 10.082, 6.101], [3.843, 5.244, 7.137], [4.2, 1.4, 16.825], [5.479, 7.638, 22.093], [5.477, 10.361, 21.9], [3.273, 5.88, 18.543], [8.978, 7.637, 22.092], [7.23, 5.151, 23.854], [8.615, 4.648, 19.893], [2.464, 1.35, 17.848], [8.981, 10.361, 21.9], [0.228, 2.711, 23.904], [8.978, 3.858, 23.481], [9.314, 10.298, 19.84], [5.258, 10.177, 19.748], [3.727, 5.152, 23.855], [8.976, 2.387, 22.092], [10.28, 7.171, 18.23], [3.727, 7.96, 23.907], [7.228, 2.71, 23.91], [6.505, 6.716, 18.524], [0.269, 6.931, 20.213], [7.253, 0.639, 20.073], [8.98, 9.108, 23.483], [0.229, 7.96, 23.906], [0.229, 10.402, 23.857], [1.471, 8.76, 12.299], [1.278, 2.686, 19.042], [5.162, 5.298, 19.015], [4.607, 7.165, 17.307], [5.213, 7.446, 14.751], [2.926, 3.96, 19.278], [0.202, 1.335, 20.246], [0.227, 5.152, 23.855], [1.979, 3.858, 23.481], [8.368, 5.084, 16.215], [7.349, 6.253, 20.321], [5.206, 2.771, 17.997], [7.228, 10.4, 23.857], [1.878, 7.439, 18.199], [6.496, 5.685, 16.581], [8.98, 5.111, 21.897], [3.537, 10.069, 16.177], [1.979, 10.36, 21.9], [5.479, 5.112, 21.899], [5.479, 2.387, 22.094], [3.402, 9.53, 19.302], [5.479, 3.858, 23.482], [7.228, 6.523, 22.381], [3.222, 6.004, 14.116], [9.141, 0.747, 18.135], [10.44, 4.071, 19.518], [1.979, 2.386, 22.092], [8.752, 8.693, 18.621], [3.728, 2.711, 23.908], [3.728, 1.271, 22.383], [4.974, 3.406, 19.88], [7.229, 7.959, 23.909], [1.977, 5.111, 21.898], [1.979, 9.107, 23.482], [6.038, 8.487, 19.178], [7.092, 3.362, 19.799], [0.227, 6.522, 22.38], [5.479, 9.108, 23.483], [0.227, 1.272, 22.382], [1.978, 7.638, 22.09], [3.728, 10.402, 23.858], [7.439, 8.603, 16.358], [4.174, 1.534, 20.252], [2.034, 8.374, 20.114], [0.786, 4.489, 13.761], [7.227, 1.272, 22.383], [3.728, 6.523, 22.381], [1.368, 5.782, 15.071], [5.268, 1.575, 15.082], [1.741, 9.839, 17.29], [0.654, 7.392, 14.264], [8.562, 3.296, 17.271], [6.031, 3.022, 14.112], [9.744, 1.994, 16.145], [7.22, 1.86, 18.119], [2.872, 5.439, 16.555], [0.586, 2.831, 17.143], [5.322, 8.928, 16.252], [9.824, 2.597, 14.384], [5.612, 0.257, 17.742], [8.505, 5.935, 18.205], [7.494, 3.502, 15.025], [6.389, 2.439, 12.304], [10.415, 5.774, 16.591], [8.095, 0.799, 16.024], [8.874, 9.641, 16.803], [3.428, 6.869, 20.282], [4.748, 4.109, 14.99], [0.589, 9.454, 19.205], [4.442, 5.724, 12.337], [4.609, 5.943, 15.602], [0.156, 0.343, 16.101]]}, "structure_after_r2SCAN": {"cell_angstrom": [10.5, 10.5, 29.0], "elements": "O Si Si O O O Si O O O O Si O Si Si O Si Si O O O Si Si O O O O O O O O O Si O O O Si Si O O O Si O O O O Si O Si O Si O O O O Si O O Si Si O O Si Si O O Si O Si O O O Hf O O Hf O O Hf O O O Hf Hf Hf O O Hf O O Hf O O Hf O O O Hf O O O O O O Hf Hf O O O O O O O O O O O Hf Hf O O O O O O Hf Hf O O Hf O O Hf Hf Hf O O O O Hf O Hf Hf Hf O Lu O O Nb Nb Lu O O Lu O O O O O O O Nb O O O Lu Nb O", "tags": "110111100111101011111011101101111001010000000011000001100111110010010000122122112221122122111222111111122111211212221221112122122211222221111221111111111111111111111111", "positions_angstrom": [[1.222, 2.37, 9.507], [1.759, 8.074, 9.203], [0.545, 3.571, 8.691], [0.044, 2.578, 11.881], [0.224, 4.731, 9.839], [8.793, 4.45, 12.28], [5.71, 2.919, 10.905], [4.433, 6.752, 5.104], [5.133, 9.379, 5.6], [8.385, 9.033, 10.256], [4.847, 5.514, 9.331], [10.193, 6.212, 10.268], [8.315, 5.974, 14.304], [8.955, 9.348, 6.74], [5.191, 8.992, 11.53], [5.259, 4.156, 5.16], [0.158, 7.933, 12.765], [8.005, 8.548, 11.777], [10.07, 8.508, 16.47], [5.45, 9.596, 10.042], [6.289, 5.067, 12.799], [8.358, 6.497, 7.994], [2.454, 9.784, 11.565], [4.482, 3.601, 11.733], [5.143, 1.734, 9.953], [4.256, 7.725, 7.541], [8.744, 6.312, 9.545], [10.44, 6.565, 11.848], [6.817, 6.023, 7.918], [3.947, 9.848, 12.182], [9.317, 8.864, 12.689], [6.631, 9.247, 12.292], [5.869, 0.45, 9.294], [9.848, 2.943, 7.716], [9.446, 10.3, 7.954], [4.757, 7.468, 11.474], [4.066, 5.213, 5.538], [0.662, 1.568, 10.813], [5.896, 3.523, 7.57], [5.955, 1.586, 5.644], [10.474, 4.151, 5.427], [6.244, 3.152, 6.024], [1.408, 8.662, 7.777], [2.59, 8.597, 5.536], [10.284, 9.016, 5.815], [8.441, 7.936, 7.314], [7.789, 5.64, 12.812], [9.984, 0.577, 10.359], [6.064, 0.06, 6.258], [7.864, 3.404, 5.838], [1.165, 8.214, 6.244], [2.559, 4.74, 5.09], [1.379, 4.453, 7.593], [7.468, 0.765, 9.367], [1.862, 0.781, 11.528], [1.242, 4.994, 6.042], [0.971, 6.608, 6.073], [2.59, 6.676, 9.215], [9.988, 3.601, 12.959], [8.831, 10.4, 9.476], [7.768, 6.951, 11.865], [6.634, 3.926, 9.972], [9.262, 3.897, 6.502], [3.867, 6.323, 8.331], [2.49, 9.218, 10.044], [5.434, 0.229, 7.758], [4.122, 8.143, 5.943], [0.334, 7.581, 9.696], [6.134, 4.733, 8.631], [9.126, 5.378, 7.144], [7.634, 10.082, 6.101], [3.843, 5.244, 7.137], [3.801, 1.361, 16.577], [5.079, 7.453, 21.868], [5.078, 10.176, 21.674], [2.822, 5.717, 18.341], [8.578, 7.453, 21.866], [6.83, 4.967, 23.629], [8.271, 4.537, 19.617], [2.074, 1.232, 17.636], [8.581, 10.176, 21.675], [-0.172, 2.526, 23.679], [8.578, 3.674, 23.256], [8.91, 10.2, 19.594], [4.882, 10.104, 19.509], [3.328, 4.967, 23.629], [8.577, 2.202, 21.866], [9.874, 7.172, 18.017], [3.328, 7.775, 23.681], [6.828, 2.525, 23.684], [6.061, 6.549, 18.371], [-0.144, 6.786, 19.99], [6.857, 0.522, 19.862], [8.58, 8.923, 23.258], [-0.171, 7.775, 23.681], [-0.171, 10.218, 23.632], [1.458, 8.793, 12.35], [0.936, 2.526, 18.91], [4.719, 5.15, 18.841], [4.123, 7.008, 17.195], [4.897, 7.514, 14.694], [2.541, 3.803, 19.136], [-0.151, 1.136, 20.055], [-0.172, 4.968, 23.629], [1.579, 3.673, 23.256], [8.0, 5.071, 16.034], [6.94, 6.128, 20.124], [4.81, 2.706, 17.787], [6.828, 10.216, 23.632], [1.493, 7.322, 17.986], [6.159, 5.752, 16.428], [8.58, 4.927, 21.672], [3.252, 9.98, 16.017], [1.579, 10.176, 21.674], [5.079, 4.927, 21.673], [5.079, 2.202, 21.869], [3.046, 9.381, 19.122], [5.079, 3.674, 23.256], [6.828, 6.338, 22.156], [2.827, 6.227, 14.018], [8.804, 0.745, 17.951], [10.082, 3.871, 19.429], [1.579, 2.202, 21.866], [8.322, 8.697, 18.295], [3.329, 2.526, 23.682], [3.328, 1.087, 22.157], [4.596, 3.29, 19.68], [6.829, 7.775, 23.683], [1.578, 4.927, 21.673], [1.579, 8.923, 23.257], [5.656, 8.457, 18.636], [6.714, 3.282, 19.596], [-0.172, 6.337, 22.155], [5.08, 8.924, 23.258], [-0.173, 1.087, 22.156], [1.578, 7.454, 21.865], [3.328, 10.217, 23.632], [7.146, 8.811, 15.846], [3.797, 1.366, 20.012], [1.646, 8.244, 19.909], [0.684, 4.467, 13.589], [6.828, 1.088, 22.158], [3.328, 6.338, 22.155], [1.02, 5.763, 14.97], [4.706, 1.863, 14.842], [1.394, 9.737, 17.041], [0.413, 7.46, 14.264], [8.219, 3.337, 17.163], [5.724, 3.089, 13.771], [9.411, 2.033, 16.007], [6.851, 1.828, 17.885], [2.492, 5.216, 16.363], [0.25, 2.813, 17.038], [5.04, 8.849, 16.371], [9.498, 2.786, 14.304], [5.248, 0.271, 17.542], [8.121, 5.921, 18.033], [7.058, 3.547, 14.89], [6.539, 2.307, 12.195], [10.052, 5.742, 16.462], [7.743, 0.943, 15.87], [8.557, 9.687, 16.522], [3.029, 6.726, 20.071], [4.51, 4.457, 14.398], [0.172, 9.271, 18.976], [4.275, 5.67, 12.319], [4.18, 6.02, 15.42], [-0.21, 0.356, 15.857]]}, "run_times": ["melt and quench of 2 cells with the learned potential PET-MAD, 64 runs (168 atoms): 2,389 to 7,216 s each on 4 vCPUs (AMD EPYC, Intel Xeon).", "r²SCAN relaxation, 128 runs (168 atoms): 129 to 948 s each on 16 vCPUs (AMD EPYC, Intel Xeon).", "HSE06 single point, 4 runs (168 atoms): 418 to 875 s each on 16 vCPUs (AMD EPYC, Intel Xeon)."]}